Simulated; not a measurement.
{"formula": "Rb8ZrMo6O24", "space_group": "C2/m", "property": "refractive index and optical absorption", "method": {"name": "r²SCAN by independent particles, moved to HSE06's gap, without excitons, local fields, phonons or spin–orbit coupling", "program": "dft", "known_error": "In our tests on 54 crystals with direct gaps over 1.2 eV, it missed the refractive index measured below the gap by 3% on average, while Abbe numbers were about a quarter too high, and absorption near the edge was often only half the measured."}, "notes": ["The onsets share the error of HSE06's gap. In our tests on 35 oxides of early transition metals to which it gave over 4 eV, HSE06's gap was always wider than the measured one, mostly an edge of absorption, by 1.0 eV on average.", "Coordinates of k are in the reciprocal axes of the conventional cell.", "The remaining notes are on the crystal's structure and ground state.", "In a wide-gap oxide of Ti, V, Nb, Ta, Mo or W, the gap in r²SCAN is typically 0 to 15% below the measured edge of absorption, by our tests."], "structure": {"cell": {"a": 9.975, "b": 18.898, "c": 7.962, "beta": 107.74}, "sites": [["Rb", "4g", 0, 0.3379, 0], ["Rb", "4i", 0.21, 0, 0.1547], ["Rb", "8j", 0.1899, 0.3258, 0.6052], ["Zr", "2c", 0, 0, 0.5], ["Mo", "4i", 0.3906, 0, 0.7098], ["Mo", "8j", 0.1005, 0.157, 0.7939], ["O", "4i", 0.219, 0, 0.535], ["O", "4i", 0.352, 0, 0.9086], ["O", "8j", 0.0087, 0.2311, 0.2685], ["O", "8j", 0.0089, 0.4254, 0.3044], ["O", "8j", 0.0075, 0.076, 0.6939], ["O", "8j", 0.1686, 0.1483, 0.0239], ["O", "8j", 0.2402, 0.1709, 0.7103]], "relaxed_in": "r²SCAN", "starting_structure": "a calculated one from the Materials Project"}, "values": {"refractive_index_at_long_wavelengths": 1.82, "electronic_permittivity": 3.32, "refractive_index_at_589_nm": 1.86, "refractive_index_at_589_nm_by_polarisation": {"at 49° from a": 1.84, "along b": 1.85, "at 31° from c": 1.88}, "birefringence_at_long_wavelengths": 0.033, "birefringence_at_589_nm": 0.035, "abbe_number": 33, "onset_of_direct_absorption_at_1_per_μm_eV": 5.48, "onset_above_band_gap_eV": 0.01, "onset_of_direct_absorption_at_10_per_μm_eV": 5.79, "direct_absorption_at_589_nm_per_μm": 0, "efficiency_of_an_ideal_solar_cell_0.5_μm_thick_by_direct_absorption_percent": 0.0}, "ground_state": {"method": "r²SCAN", "program": "dft", "energy_above_hull_meV_per_atom": 0, "magnetic_order": "none"}, "notes_on_the_results": {"notes": ["Every transition is moved up by 1.09 eV, which makes the least direct gap 5.48 eV, as in HSE06. That is also its band gap, to within 0.02 eV.", "The transition across r²SCAN's least direct gap, at the zone-boundary point k = (0.5, 0.5, 0), is weak: its Kane energy 2|p|²/m is 0.09 eV, as a mean over polarisations. The first transition at that point whose mean Kane energy is 1 eV or more lies 0.50 eV higher.", "Some polarisation reaches 1 per μm at 5.48 eV, and at 5.59 eV all of them do, a spread of 0.10 eV. The first polarisation lies at 4° from a and the last at 29° from c, 82° apart.", "Up to 12 eV, the mean ε₂, smoothed by 0.1 eV, has peaks of 6.2 at 6.6 eV, 4.0 at 9.3 eV and 3.5 at 11.1 eV."]}, "run_times": {"this_property": ["HSE06 single point with band energies (39 atoms, 12 k-points, bands at 4 k-points): 40 s on 32 vCPUs (AMD EPYC).", "r²SCAN single point with independent-particle optics (39 atoms, 24 k-points, 331 bands, k·p interpolation between the k-points): 55 s on 16 vCPUs (AMD EPYC).", "r²SCAN single point with independent-particle optics (39 atoms, 24 k-points, 1 k-point for the optics, 111 empty bands): 36 s on 16 vCPUs (AMD EPYC).", "Together these used 46 vCPU-minutes."]}}